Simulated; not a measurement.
{"formula": "Sr2ScGaO5", "space_group": "Ima2", "property": "point defect", "of": {"defect": "Ga on Sc's site"}, "method": {"name": "r²SCAN supercell at one k-point, searched from several starting structures in PBEsol, corrected for its size, and set against HSE06's band edges", "program": "VASP 6.6.1, with our DFT code for the band edges and the permittivity, and pydefect 0.10.1 for the correction", "known_error": "This sort of defect wasn't checked systematically, but donors' levels deeper than 0.1 eV were 0.4 eV from measured ones on average, and anion vacancies' 0.6 eV, and localised holes were up to 0.8 eV too deep; formation energies were 0.5 eV off for Schottky and Frenkel pairs, nearly all in halides, and a like calculation of neutral oxygen vacancies was 0.8 eV off."}, "notes": ["Charges from +2 to −2 were calculated, in a supercell of 90 atoms whose images lie 11.8 Å apart. There, at one mean-value k-point, away from Γ, VASP relaxed 16 defect structures with PBEsol, and then, with r²SCAN, the best at each charge that the defect held. A relaxation stops, often at its first step in the second functional, once it is predicted to gain under 4 meV more in the first or 8 meV in the second, and that gain is counted. One that runs out of steps may have up to 50 meV left. The size correction (after Kumagai and Oba) uses a static permittivity of 12 to 21 by axis.", "An electron that might trap itself beside it wasn't sought. Only the nearest neighbours are listed, so longer bonds may be left out. HSE06 often makes so wide a gap too narrow, by a few tenths of an eV or, in the widest, by over 2 eV, so levels may lie further from one edge or both than is given, and one just inside the true gap may be missed. The edges' error also passes into the formation energies of charged states, and of those with a shallow or localised carrier.", "The remaining notes are on the crystal's structure and ground state.", "The gap in r²SCAN is typically 20 to 30% too narrow, by our tests."], "structure": {"cell": {"a": 15.112, "b": 5.925, "c": 5.697}, "sites": [["Sr", "8c", 0.1116, 0.0205, 0], ["Sc", "4a", 0, 0, 0.4937], ["Ga", "4b", 0.25, 0.5722, 0.0238], ["O", "4b", 0.25, 0.6592, 0.3447], ["O", "8c", 0.012, 0.7465, 0.2459], ["O", "8c", 0.1441, 0.0663, 0.4721]], "relaxed_in": "r²SCAN", "starting_structure": "a calculated one from the Materials Project"}, "values": {"host_band_gap_eV": 4.5, "stable_charges": [1, 0], "transition_levels": [{"charges": "+1/0", "above_valence_band_eV": 0.61, "below_conduction_band_eV": 3.89, "kind": "hole localised at the defect"}], "formation_energy_with_fermi_level_at_valence_band_top_eV": {"+2": -0.03, "+1": -0.59, "0": 0.02}, "formation_energy_with_fermi_level_in_mid_gap_eV": 0.02, "growth_for_these_energies": {"favours_the_defect": "most", "chemical_potentials_from_elements_at_0_K_eV": {"Ga": 0.0, "Sc": -4.32}, "in_equilibrium_with": ["solid Sr₂Ga₂O₅ from the Materials Project"]}, "opposite_growth": {"chemical_potentials_from_elements_at_0_K_eV": {"Ga": -0.1, "Sc": -3.89}, "in_equilibrium_with": ["solid SrSc₂O₄ from the Materials Project", "solid SrO from the Materials Project"], "adds_to_formation_energy_eV": 0.53}, "unpaired_electrons": {"+1": 1, "0": 0}, "capture_of_a_carrier": {"charge_before": 1, "captures": "electron", "zero_phonon_line_eV": 3.89, "relaxation_energy_eV": 1.25, "mean_phonon_energy_meV": 55, "huang_rhys_factor": 22.6, "classical_barrier_to_nonradiative_capture_eV": 1.39, "emission_peak_if_radiative_eV": 2.64, "emission_width_at_300_K_eV": 0.7}}, "ground_state": {"method": "r²SCAN", "program": "our DFT code", "energy_above_hull_meV_per_atom": 0, "magnetic_order": "none"}, "notes_on_the_results": {"notes": ["Aligned by the mean electrostatic potential, HSE06's valence-band top lies 0.76 eV below r²SCAN's, and its conduction-band bottom 0.33 eV above r²SCAN's, whose gap is 3.41 eV with the supercell's settings. Unless it is said below, a deep level stays put while those edges move, so its depth changes by that edge's shift.", "At the level (+1/0) the hole is localised on a pair of O that were 2.74 Å apart. Its energy is taken from the orbital that it empties, in the distorted cell with that orbital filled, since r²SCAN would spread it out, and moves with the valence-band top from r²SCAN to HSE06.", "At a charge of 0, it has 6 O at 1.97 to 2.20 Å, where Sc had 6 O at 2.06 to 2.22 Å. At a charge of +1 the defect has the localised hole. It is shared by two O, which close from 2.74 to 2.43 Å and hold 42% of its orbital each.", "At a charge of +2 it or the atoms near it can rearrange, but the best such structure that was found misses being stable by 0.56 eV where it comes nearest: it has 6 O at 1.84 to 2.18 Å, where Sc had 6 O at 2.06 to 2.22 Å, and lies 0.3 Å off the site, and 2 O atoms have moved 0.7 Å off their sites, and two O have formed a bond of 1.57 Å.", "At a charge of +1 the defect can capture an electron from the conduction-band bottom, which frees 3.89 eV. The atoms then move, by 2.7 amu^½ Å in mass-weighted distance, and give 1.25 eV to phonons, so the emission peaks at 2.64 eV. Of that relaxation, 0.36 eV is the correction for the cell's size, mostly for the ions' polarisation beyond it. The motion and its forces are only those within the cell. By the forces that set off that motion, the phonons' mean energy is 55 meV, and so the Huang–Rhys factor is 23. That makes the band 0.62 eV wide at half its height in the cold, and 0.70 eV at 300 K. The two states' parabolas cross 1.4 eV up, which is the classical barrier to capture without light. Any error in HSE06's gap passes into these energies. Stiff modes rule the phonons' mean energy, so the Huang–Rhys factor is a lower bound. The electron is taken from its band's edge, though by this method it first traps itself in this crystal, by perhaps 0.18 eV, which would lower the zero-phonon line by as much. In our tests in GaN, this method's emission peaks were 0.15 to 0.9 eV too low.", "By this method a hole also traps itself in the perfect crystal, by 0.45 eV, so no more than the rest of its depth binds it to the defect.", "O₂ is taken as no richer than at 1000 K and 1 bar, and all else is at 0 K. With the Fermi level less than 0.59 eV above the valence-band top its energy is below zero, so it would form until it had pushed the Fermi level back."]}, "run_times": {"this_property": ["Our DFT code, r²SCAN single point (18 atoms, 32 k-points): 11 s on 4 vCPUs (AMD EPYC).", "Our DFT code, HSE06 single point (18 atoms, 32 k-points): 54 s on 16 vCPUs (AMD EPYC).", "Our DFT code, r²SCAN single point with band energies (18 atoms, 75 k-points, bands at 4 k-points): 16 s on 4 vCPUs (AMD EPYC).", "Our DFT code, r²SCAN DFPT Γ-point phonons, permittivity and Born charges with their ground state (18 atoms, 32 k-points, further k-points of its own for the field's response): 6.7 min on 4 vCPUs (AMD EPYC 7R43).", "pydefect, finite-size charge corrections, 18 runs: 2 to 6 s each on 4 vCPUs (AMD EPYC), summing to 48 s.", "Its runs, timed or not, include those on the perfect crystal, and any on an element, but not those behind its hull of competing phases."]}}